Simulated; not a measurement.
{"material": "amorphous SiO₂/largely crystalline HfO₂ with an oxide layer of Zr, at 3.6×10¹⁴ cations/cm²", "family": "thinner and thicker dipole layers between amorphous silica and largely crystalline hafnia", "design": {"dopant": "Zr", "codopant": null, "share": 50, "cations": 4}, "added_cations_1e14_per_cm2": {"Zr": 3.63}, "method": "Learned potentials made this structure. NEP89 quenched the two films, and PET-MAD relaxed them, and then, with every mass set to 25 u, melted the middle of the stack at 5000 K, held it at 3200 K for 4.5 ps, cooled it to 1400 K in 9 ps and then to 100 K, and relaxed it. r²SCAN at 500 eV (PAW, Γ point, dipole correction) then relaxed it for up to 12 steps, towards 0.12 eV/Å. Atoms tagged 0 stayed where the potentials put them, and those tagged 2 moved as one body. The undoped stacks' and crystalline oxides' values were calculated beforehand in the DFT code, with the same PAW files. A threshold shift is the vacuum step of a blank, which is the same stack with a layer of HfO₂, less this stack's. The blank's layer has as many cations as this one. What HSE06 adds to the blank is taken from a blank with eight. No cell was tested for whether bonds still join the silica to the hafnia.", "check_against_measurements": "At this dose the method failed its check. With La, Al and Y, mean shifts from the blank were 0.165 V off, where predicting no shift gives 0.166, though the three came out in the measured order. From the stack with no layer, which wasn't the check's zero, they were 0.05 V off. The measured values were interpolated or scaled from other doses, and the other elements and quantities are unchecked at this one. No measured shift was compared for Zr.", "limits": "There is no silicon channel, gate metal or fixed charge, and the layer was put at the interface by hand. The potentials have no explicit long-range electrostatics. PET-MAD's energies favour large dipoles more than r²SCAN's do, so it probably exaggerates differences between layers. The slab's free faces can set its gap. The melt's height is fixed by an assumed volume for each oxide, which the added thickness mostly repeats.", "note": "This is one small glass. Its step scatters from glass to glass by 0.6 to 1.2 V, depending on the layer, so only the mean of many is a prediction. A state's shares are as the DFT code divides it among the atoms, and another division would give other shares.", "zero_of_the_shifts": "The blank only adds HfO₂ to HfO₂, which should shift nothing, yet its vacuum step lies 0.21 ± 0.05 V from that of the stack with no layer, for an unknown cause. So the zero of these shifts is unsure by about that much, and those from the blank were mostly more negative than the measured ones. This layer's mean shift is negative from the blank and positive from the stack with no layer, so the calculation doesn't show which way it moves a threshold.", "threshold_shift_of_all_cells_V": {"mean": -0.005, "standard_error": 0.066, "cells": 126, "mean_from_the_stack_with_no_layer": 0.207}, "r2SCAN": {"vacuum_step_hafnia_less_silica_eV": -1.98, "slab_gap_eV": 3.642, "highest_filled_state_shares": {"Si": 0.05, "O": 0.95, "Hf": 0.0, "Zr": 0.0}, "lowest_empty_state_shares": {"Si": 0.0, "O": 0.39, "Hf": 0.61, "Zr": 0.0}, "threshold_shift_V": 0.173, "largest_force_left_eV_per_angstrom": 0.075, "dopants": {"Zr": {"effective_coordination_number": 4.44, "oxygen_bond_angstrom": 2.034, "share_of_its_oxygens_on_Si": 0.5, "share_of_its_oxygens_on_Hf": 0.36}}, "Si_O_Si_bridges": 42, "oxygens_on_one_Si": 13, "O_O_bonds": 0}, "structure_from_the_learned_potentials": {"cell_angstrom": [10.5, 10.5, 28.0], "elements": "Si O O Si O O Si O O O O O O O O O O O Si Si O Si O O O O Si Si O O Si O O Si Si O Si O Si Si O O O O Si Si O O O O O O O Si Si O O O Si Si Si O O Si O O O Si O O O Si O Hf Hf O Hf O O O Hf O O Hf O O O O O O Hf Hf Hf O O O O Hf O Hf Hf O O Hf Hf O O Hf O Hf Hf O Hf O Hf O Hf O O O O O Hf O O Hf O O O Hf O O O O O O O O O O O Hf O Hf O O Zr Zr O O O Zr O O Zr O", "tags": "110110010111001001101111011001000100010100000111100100100011011010001010111222122112212221121211222211121221122221121111221122121121211221221112111111111111", "positions_angstrom": [[5.304, 9.67, 10.931], [3.694, 6.678, 9.854], [6.627, 9.704, 5.452], [1.346, 2.049, 17.216], [1.756, 1.711, 15.703], [6.718, 4.893, 7.646], [4.509, 2.993, 8.359], [5.899, 2.858, 9.14], [7.6, 8.615, 7.744], [10.204, 2.127, 17.244], [4.0, 2.846, 12.82], [5.286, 0.404, 11.933], [5.556, 5.339, 5.308], [1.045, 4.351, 5.969], [3.975, 9.927, 9.982], [8.348, 3.036, 8.309], [1.243, 9.675, 5.583], [7.364, 4.502, 10.332], [0.059, 6.137, 10.883], [0.204, 8.68, 6.359], [6.586, 9.678, 9.986], [7.606, 4.601, 15.14], [5.723, 5.752, 11.572], [0.77, 7.474, 10.215], [4.457, 6.346, 7.428], [7.959, 3.201, 15.864], [4.421, 6.688, 11.317], [7.862, 9.688, 6.528], [9.864, 2.401, 6.272], [0.836, 4.748, 10.471], [4.021, 10.445, 8.468], [7.293, 3.114, 5.861], [2.915, 6.08, 5.335], [0.984, 3.192, 9.958], [3.371, 5.82, 8.491], [4.822, 3.277, 6.779], [7.117, 3.914, 8.889], [9.024, 8.851, 9.912], [1.555, 5.878, 6.225], [7.453, 6.034, 10.929], [3.652, 4.265, 8.908], [3.831, 10.454, 5.348], [1.917, 5.953, 7.806], [3.85, 1.557, 8.558], [6.113, 4.17, 6.307], [0.066, 0.819, 11.405], [6.885, 7.173, 9.87], [9.294, 0.249, 12.219], [4.912, 8.272, 11.74], [1.891, 1.73, 6.201], [5.171, 9.845, 7.487], [10.318, 2.207, 10.583], [8.015, 0.734, 7.017], [0.844, 2.901, 6.705], [9.114, 6.4, 13.435], [9.223, 9.119, 5.851], [2.683, 10.059, 7.633], [0.941, 3.118, 8.319], [0.11, 8.836, 9.594], [7.556, 8.535, 9.351], [2.395, 0.167, 6.146], [3.458, 6.123, 12.482], [8.885, 4.984, 14.205], [8.362, 2.306, 6.838], [0.667, 10.172, 10.368], [4.749, 7.971, 5.429], [0.517, 7.113, 5.967], [4.431, 6.442, 5.814], [3.162, 10.113, 12.93], [0.293, 8.938, 7.966], [9.069, 6.121, 10.344], [5.069, 9.499, 5.888], [4.328, 7.643, 15.027], [6.135, 2.18, 18.604], [9.1, 0.22, 17.146], [3.726, 9.137, 20.872], [4.843, 7.389, 21.161], [6.208, 0.386, 22.633], [0.186, 7.365, 18.914], [3.724, 5.643, 20.873], [4.841, 0.388, 21.158], [2.81, 5.949, 17.69], [7.852, 6.646, 12.446], [7.506, 9.132, 22.262], [3.726, 2.14, 20.871], [6.773, 9.442, 13.919], [8.976, 5.635, 20.873], [6.252, 2.132, 20.675], [8.651, 0.382, 22.684], [3.714, 10.367, 15.324], [8.808, 9.73, 13.859], [2.258, 9.136, 22.266], [1.058, 5.512, 18.572], [3.402, 3.89, 22.685], [5.255, 5.652, 17.004], [7.821, 5.611, 16.516], [8.65, 3.88, 22.682], [4.84, 3.891, 21.159], [8.655, 7.384, 22.69], [7.503, 2.131, 22.259], [3.864, 0.196, 17.262], [7.522, 3.785, 18.537], [6.229, 4.704, 14.376], [2.255, 2.138, 22.261], [4.155, 7.418, 16.978], [0.959, 3.888, 22.635], [8.977, 9.132, 20.872], [1.037, 9.263, 18.578], [0.362, 9.477, 14.183], [10.095, 7.384, 21.164], [10.091, 3.883, 21.159], [1.006, 9.127, 20.682], [7.506, 5.633, 22.262], [10.099, 0.087, 19.008], [6.609, 9.072, 18.534], [3.407, 7.39, 22.692], [3.826, 4.137, 17.065], [7.811, 7.222, 18.542], [7.923, 9.038, 16.94], [5.233, 7.404, 18.944], [6.254, 9.13, 20.678], [6.214, 7.384, 22.635], [9.114, 7.383, 16.822], [10.207, 4.098, 19.079], [6.209, 3.887, 22.633], [2.255, 5.639, 22.265], [2.828, 8.848, 17.708], [1.002, 2.132, 20.677], [10.471, 6.341, 12.534], [9.146, 3.914, 17.346], [6.253, 5.634, 20.677], [5.301, 9.182, 17.062], [1.003, 5.632, 20.679], [7.448, 0.667, 18.24], [5.009, 3.968, 19.004], [3.401, 0.39, 22.683], [8.975, 2.131, 20.869], [5.046, 0.358, 19.031], [0.964, 7.383, 22.64], [0.96, 0.388, 22.634], [10.424, 9.045, 16.914], [6.516, 5.643, 18.546], [3.526, 4.438, 15.198], [10.091, 0.382, 21.16], [4.678, 2.162, 17.135], [1.963, 3.484, 17.728], [4.455, 4.662, 13.459], [1.766, 0.219, 14.266], [2.001, 0.766, 18.046], [9.051, 7.552, 14.652], [1.28, 1.193, 12.497], [3.372, 1.378, 11.749], [2.364, 2.529, 10.484], [10.319, 5.599, 16.966], [4.834, 9.24, 13.928], [8.901, 0.55, 15.237]]}, "structure_after_r2SCAN": {"cell_angstrom": [10.5, 10.5, 28.0], "elements": "Si O O Si O O Si O O O O O O O O O O O Si Si O Si O O O O Si Si O O Si O O Si Si O Si O Si Si O O O O Si Si O O O O O O O Si Si O O O Si Si Si O O Si O O O Si O O O Si O Hf Hf O Hf O O O Hf O O Hf O O O O O O Hf Hf Hf O O O O Hf O Hf Hf O O Hf Hf O O Hf O Hf Hf O Hf O Hf O Hf O O O O O Hf O O Hf O O O Hf O O O O O O O O O O O Hf O Hf O O Zr Zr O O O Zr O O Zr O", "tags": "110110010111001001101111011001000100010100000111100100100011011010001010111222122112212221121211222211121221122221121111221122121121211221221112111111111111", "positions_angstrom": [[5.301, 9.636, 10.93], [3.67, 6.707, 9.83], [6.627, 9.704, 5.452], [1.344, 2.028, 17.009], [1.665, 1.659, 15.49], [6.718, 4.893, 7.646], [4.509, 2.993, 8.359], [5.893, 2.868, 9.151], [7.6, 8.615, 7.744], [10.205, 2.116, 17.096], [4.029, 2.758, 12.697], [5.261, 0.306, 12.004], [5.556, 5.339, 5.308], [1.045, 4.351, 5.969], [3.974, 9.958, 9.995], [8.348, 3.036, 8.309], [1.243, 9.675, 5.583], [7.384, 4.485, 10.336], [0.052, 6.132, 10.852], [0.204, 8.68, 6.359], [6.579, 9.667, 9.988], [7.572, 4.51, 15.05], [5.698, 5.729, 11.517], [0.761, 7.484, 10.221], [4.457, 6.346, 7.428], [7.881, 3.118, 15.818], [4.396, 6.665, 11.283], [7.862, 9.688, 6.528], [9.864, 2.401, 6.272], [0.83, 4.75, 10.441], [4.021, 10.445, 8.468], [7.293, 3.114, 5.861], [2.915, 6.08, 5.335], [0.954, 3.195, 9.94], [3.371, 5.82, 8.491], [4.822, 3.277, 6.779], [7.117, 3.914, 8.889], [9.015, 8.836, 9.919], [1.555, 5.878, 6.225], [7.446, 6.022, 10.898], [3.652, 4.265, 8.908], [3.831, 10.454, 5.348], [1.917, 5.953, 7.806], [3.85, 1.557, 8.558], [6.113, 4.17, 6.307], [0.007, 0.831, 11.34], [6.873, 7.166, 9.851], [9.209, 0.268, 12.108], [4.899, 8.23, 11.706], [1.891, 1.73, 6.201], [5.171, 9.845, 7.487], [10.267, 2.234, 10.551], [8.015, 0.734, 7.017], [0.844, 2.901, 6.705], [9.101, 6.32, 13.393], [9.223, 9.119, 5.851], [2.683, 10.059, 7.633], [0.941, 3.118, 8.319], [0.098, 8.833, 9.582], [7.553, 8.529, 9.343], [2.395, 0.167, 6.146], [3.416, 6.065, 12.412], [8.87, 4.888, 14.135], [8.362, 2.306, 6.838], [0.643, 10.192, 10.322], [4.749, 7.971, 5.429], [0.517, 7.113, 5.967], [4.431, 6.442, 5.814], [3.079, 10.022, 12.828], [0.293, 8.938, 7.966], [9.062, 6.132, 10.308], [5.069, 9.499, 5.888], [4.276, 7.63, 14.89], [6.186, 2.182, 18.416], [9.139, 0.213, 16.98], [3.782, 9.126, 20.694], [4.899, 7.377, 20.983], [6.264, 0.374, 22.455], [0.2, 7.353, 18.736], [3.78, 5.631, 20.694], [4.897, 0.376, 20.98], [2.826, 5.925, 17.522], [7.836, 6.603, 12.422], [7.562, 9.12, 22.084], [3.782, 2.128, 20.692], [6.778, 9.367, 13.862], [9.032, 5.623, 20.695], [6.308, 2.12, 20.497], [8.706, 0.37, 22.505], [3.674, 10.358, 15.203], [8.796, 9.678, 13.711], [2.314, 9.124, 22.087], [1.082, 5.501, 18.392], [3.458, 3.878, 22.507], [5.263, 5.634, 16.828], [7.817, 5.55, 16.409], [8.706, 3.869, 22.504], [4.896, 3.879, 20.98], [8.711, 7.372, 22.511], [7.559, 2.12, 22.081], [3.891, 0.183, 17.118], [7.562, 3.782, 18.44], [6.214, 4.632, 14.265], [2.311, 2.126, 22.082], [4.16, 7.397, 16.831], [1.015, 3.877, 22.456], [9.033, 9.12, 20.694], [1.066, 9.248, 18.401], [0.308, 9.3, 13.887], [10.15, 7.372, 20.986], [10.146, 3.872, 20.981], [1.062, 9.115, 20.503], [7.562, 5.621, 22.084], [10.137, 0.075, 18.836], [6.627, 9.078, 18.352], [3.463, 7.379, 22.513], [3.845, 4.11, 16.899], [7.823, 7.209, 18.386], [7.97, 9.035, 16.803], [5.26, 7.396, 18.772], [6.31, 9.118, 20.499], [6.27, 7.372, 22.457], [9.142, 7.363, 16.705], [10.252, 4.077, 18.91], [6.265, 3.875, 22.455], [2.311, 5.627, 22.086], [2.874, 8.842, 17.596], [1.058, 2.12, 20.499], [10.457, 6.276, 12.504], [9.164, 3.894, 17.212], [6.309, 5.622, 20.498], [5.332, 9.168, 16.871], [1.059, 5.62, 20.501], [7.484, 0.681, 18.05], [5.038, 3.96, 18.83], [3.457, 0.378, 22.505], [9.031, 2.119, 20.691], [5.103, 0.338, 18.861], [1.02, 7.371, 22.462], [1.016, 0.376, 22.456], [10.479, 9.038, 16.726], [6.534, 5.628, 18.365], [3.511, 4.361, 15.044], [10.147, 0.371, 20.981], [4.698, 2.144, 16.982], [1.968, 3.461, 17.51], [4.449, 4.584, 13.318], [1.672, 0.079, 14.146], [2.013, 0.756, 17.845], [9.039, 7.465, 14.6], [1.217, 1.165, 12.45], [3.303, 1.3, 11.68], [2.32, 2.506, 10.467], [10.328, 5.578, 16.815], [4.827, 9.248, 13.847], [9.014, 0.512, 15.061]]}, "run_times": ["melt and quench of 2 cells with the learned potential PET-MAD, 64 runs (156 atoms): 1,876 to 5,556 s each on 4 vCPUs (AMD EPYC, Intel Xeon).", "r²SCAN relaxation, 128 runs (156 atoms): 100 to 693 s each on 16 vCPUs (AMD EPYC, Intel Xeon).", "HSE06 single point, 4 runs (156 atoms): 367 to 879 s each on 16 vCPUs (AMD EPYC, Intel Xeon)."]}